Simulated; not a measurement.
{"compound": "BiNi(thd)2(hfac)3", "formula": "C37H41BiF18NiO10", "g_per_mol": 1255.4, "ligands_with_charges_guessed_from_their_bond_lengths": {"thd": "CC(C)(C)C(=O)C=C([O-])C(C)(C)C, bound by 2 O", "hfac": "FC(F)(F)C(=O)C=C([O-])C(F)(F)F, bound 1 by 2 O, 2 by 2 O to 2 metal atoms"}, "crystal": "The start is a measured structure (at 100 K, Lieberman et al., 2016, doi:10.1021/acs.inorgchem.6b00209; COD 4347475). Some of its sites were disordered, and only one of each was kept. As it's used here, it's in P-1 and is made of molecules, with 2 C37H41BiF18NiO10 in a primitive cell.", "method": "Plane-wave PAW DFT in VASP 6.6.1, at 520 eV, without spin–orbit coupling. rev-vdW-DF2 relaxed the crystal, with its cell and in its starting symmetry unless a mode at Γ proved clearly unstable, and the free molecule. r²SCAN-D4, r²SCAN+rVV10 and, in all but the dearest crystals, PBE0-D4 are single points on those structures. The compound is taken to stay this crystal and to evaporate whole: melting, other crystal forms, the loss of a ligand and decomposition weren't calculated, so a value doesn't show that it can be sublimed. Each molecule is in a cube that keeps it over 9 Å from its images, with a dipole correction. The crystal's k-mesh is 2×1×1 for its energies, in a primitive cell of 11.3×14.3×17.0 Å, and repeats over at least 10.5 Å for its relaxation. PBE0's exact exchange is cut off at 7 Å in both phases. No larger or smaller molecule was tried in the vapour. Its vibrations weren't calculated, so it has no vapour pressure, and the crystal's stability is untested.", "known_errors": ["In a check against measurements, rev-vdW-DF2 met our marks for enthalpies and temperatures, but missed our mark for changes between like compounds. They're mostly halides, carbonyls, cyclopentadienyls and β-diketonates, with no amide or alkoxide. Some vibrations, single points and gases' shapes were redone after its first scores.", "On 69 measured crystals the enthalpy's mean error was 13% in rev-vdW-DF2, 13% in r²SCAN-D4, 19% in r²SCAN+rVV10 and 11% in PBE0-D4, with biases of +8%, +3%, +17% and +3%. Part of that is the measurements', as two of one compound differ by 13% on average, in the 39 that have several. In rev-vdW-DF2 the change between 92 like pairs was off by 14 kJ/mol (81% of its mean size), with the right sign in 40 of the 53 changes of 10 kJ/mol or more.", "On 29, the kelvins at which a measured pressure is reached were off by 8%, 12%, 8% and 12%, in that order of methods, and the pressures by a mean 1.0, 1.6, 1.0 and 1.7 powers of ten. For the 16 metal-organics, hypothetical packings included, log10 of the calculated pressure over the measured one averaged +1.2, +1.9, +0.1 and +2.4, and 9 M(acac)3's entropies of sublimation were 12 to 20% too high, which r²SCAN+rVV10's high enthalpies offset.", "Hypothetical packings were off by 24% in 25 enthalpies and 15% in 6 temperatures, in rev-vdW-DF2. The worst temperature, ZrBr4's, was off by -44%.", "A second DFT program, our DFT code, repeated 44 early crystals' static energies on the same structures. It differed by a mean 1.5% in r²SCAN+rVV10, but was always lower in rev-vdW-DF2: by 4 to 7% for compounds with carbon, and by up to 18% for halides.", "In small crystals, 680 eV (six tested) or finer grids (five) moved the static energies by 0.6% at most. Another 3 Å on the least vacuum and the mesh's least repeat (eleven) moved them by up to 0.3%, or 2% in SbI3. A larger cell for the vibrations moved six crystals' entropies by up to 1.6%, and their lowest optical modes by up to 7%, but in 39 whose first cell had forces of over 0.04 eV/Å it moved the entropy by up to 6%, and in 17 of those a low mode by 10 to 58%. ", "For a random 30 early molecules of over 35 atoms, a longer search of the gas's shapes, from another seed, gained at most 0.6 kJ/mol (0.3% of the static energy). "], "spin": {"net_unpaired_electrons": "2", "about": "The lowest that was found in r²SCAN, for the molecule in its starting shape. It's held in both phases, with the crystal's molecules parallel. The others may differ in a metal's own spin, and so needn't be a ladder of couplings.", "others_in_kJ_per_mol_above_it": {"0": 178}}, "sublimation": [{"change": "BiNi(thd)2(hfac)3, crystal → BiNi(thd)2(hfac)3, gas", "static_energy_kJ_per_mol": {"rev-vdW-DF2": 192.5, "r²SCAN-D4": 178.2, "r²SCAN+rVV10": 220.2, "PBE0-D4": 157.5, "range": "62.7 kJ/mol, 34% of their mean size"}, "enthalpy_at_298_K_kJ_per_mol_guessed_as_2RT_less": {"rev-vdW-DF2": 187.5, "r²SCAN-D4": 173.2, "r²SCAN+rVV10": 215.2, "PBE0-D4": 152.5, "range": "62.7 kJ/mol, 34% of their mean size"}}], "parts_of_the_first_static_energy_kJ_per_mol": {"parting_the_rigid_molecules_in_rev-vdW-DF2": 207.6, "their_relaxing_in_the_gas_in_rev-vdW-DF2": -15.1, "the_D4_term_of_r²SCAN-D4": 121.2, "the_D4_term_of_PBE0-D4": 184.6}, "in_rev-vdW-DF2": {"mean_bonds_Å": {"measured": {"Ni–O": 2.03}, "relaxed_crystal": {"Ni–O": 2.016}, "gas": {"Ni–O": 2.019}}, "crystal": {"density_g_per_cm3": 1.794, "short_contacts_between_molecules_Å": {"F···H": 2.36, "F···C": 3.03, "H···H": 2.24, "Bi···C": 4.16}, "space_group": "P-1", "hall_symbol": "-P 1", "cell_Å_and_degrees": [11.306, 14.313, 16.971, 100.404, 106.462, 111.465], "fractional_sites": "Bi 0.5019 0.1833 0.2184; Ni 0.6690 0.4474 0.2070; F 0.2980 0.5636 0.0458; F 0.5122 0.6853 0.1100; F 0.3967 0.6224 0.1880; F 0.3668 0.1540 0.9601; F 0.2209 0.2198 0.9193; F 0.2370 0.1646 0.0331; F 0.1397 0.6335 0.1979; F 0.0460 0.4913 0.0845; F 0.9661 0.6104 0.0848; F 0.8366 0.7821 0.4035; F 0.9860 0.7256 0.4614; F 0.8305 0.7254 0.5150; F 0.8612 0.2124 0.2832; F 0.9471 0.3538 0.3965; F 0.0703 0.3359 0.3205; F 0.3111 0.3023 0.3003; F 0.3862 0.4441 0.4108; F 0.3020 0.4465 0.2776; O 0.5863 0.5434 0.1755; O 0.5305 0.3241 0.1000; O 0.8048 0.5051 0.1537; O 0.7975 0.5654 0.3196; O 0.5849 0.0734 0.2550; O 0.5893 0.2580 0.3646; O 0.3223 0.1017 0.2474; O 0.3793 0.0339 0.0962; O 0.7556 0.3539 0.2477; O 0.5243 0.3896 0.2572; C 0.3885 0.4101 0.0522; C 0.9628 0.4423 0.2248; C 0.6252 0.5453 0.3810; C 0.6577 0.1308 0.4099; C 0.2202 0.9258 0.1472; C 0.4712 0.5108 0.1144; C 0.4225 0.3255 0.0516; C 0.9170 0.4987 0.1732; C 0.7535 0.5959 0.3748; C 0.8803 0.3754 0.2577; C 0.5214 0.4486 0.3221; C 0.6391 0.0661 0.3307; C 0.6358 0.2217 0.4246; C 0.2363 0.0009 0.2191; C 0.2830 0.9450 0.0865; C 0.4177 0.5954 0.1136; C 0.3118 0.2156 0.9893; C 0.0172 0.5593 0.1342; C 0.8529 0.7075 0.4402; C 0.9416 0.3194 0.3146; C 0.3797 0.4093 0.3289; C 0.6757 0.9284 0.2388; C 0.5826 0.8907 0.3532; C 0.8312 0.0196 0.3960; C 0.5406 0.2962 0.5212; C 0.7827 0.4007 0.5334; C 0.7241 0.2437 0.5868; C 0.0678 0.8539 0.2539; C 0.0401 0.0189 0.2433; C 0.2327 0.0285 0.3682; C 0.2572 0.7629 0.0267; C 0.0763 0.8172 0.9533; C 0.3093 0.8908 0.9447; C 0.6831 0.9767 0.3294; C 0.6713 0.2889 0.5166; C 0.1443 0.9734 0.2707; C 0.2315 0.8545 0.0026; H 0.2917 0.3967 0.0039; H 0.0665 0.4498 0.2375; H 0.6054 0.5848 0.4334; H 0.7012 0.1113 0.4668; H 0.1434 0.8453 0.1320; H 0.7089 0.8650 0.2393; H 0.7423 0.9881 0.2180; H 0.5703 0.8938 0.1902; H 0.4759 0.8600 0.3068; H 0.5872 0.9216 0.4189; H 0.6097 0.8239 0.3510; H 0.8395 0.0468 0.4631; H 0.9031 0.0862 0.3838; H 0.8641 0.9559 0.3908; H 0.5656 0.3463 0.5867; H 0.4589 0.2176 0.5093; H 0.5012 0.3311 0.4735; H 0.7481 0.4352 0.4838; H 0.8794 0.3989 0.5338; H 0.8032 0.4523 0.5972; H 0.8223 0.2426 0.5904; H 0.6487 0.1630 0.5767; H 0.7415 0.2942 0.6500; H 0.1399 0.8189 0.2698; H 0.9950 0.8109 0.1864; H 0.0076 0.8404 0.2953; H 0.0934 0.1052 0.2574; H 0.9758 0.9820 0.1735; H 0.9721 0.0025 0.2794; H 0.2838 0.1148 0.3832; H 0.1663 0.0099 0.4055; H 0.3122 0.0010 0.3895; H 0.1990 0.7293 0.0649; H 0.3674 0.7894 0.0636; H 0.2260 0.6991 0.9669; H 0.0558 0.8825 0.9373; H 0.0149 0.7854 0.9906; H 0.0398 0.7537 0.8921; H 0.4201 0.9159 0.9770; H 0.2957 0.9568 0.9257; H 0.2691 0.8237 0.8853"}, "gas": {"BiNi(thd)2(hfac)3": {"search": "The learned potential OrbMol-v2 relaxed 32 shaken starts, with any groups turned, and no other isomer tried. DFT relaxed the shape that it has in the crystal's start, and the potential's lowest. The second ended lower, by 1.5 kJ/mol.", "ligand_atoms_at_bonding_distance": "Ni has 6 O; Bi has 6 O", "dipole_D_in_r²SCAN": 13.28, "structure_Å": "Bi 0.053 0.050 -1.313; Ni 0.611 0.160 2.180; F 0.057 4.983 4.329; F 0.346 3.287 5.693; F -1.547 3.508 4.600; F 2.093 4.885 0.232; F 1.020 3.457 -1.050; F 3.131 3.113 -0.530; F 3.659 -3.066 4.791; F 5.023 -1.631 3.832; F 3.630 -0.953 5.387; F -1.511 -2.308 5.411; F -2.481 -3.328 3.724; F -3.542 -1.735 4.808; F 2.478 -3.177 -0.938; F 0.414 -3.671 -0.361; F 2.097 -4.678 0.621; F -3.138 2.752 1.496; F -3.079 1.592 -0.368; F -4.544 1.091 1.191; O 0.143 1.545 3.534; O 1.536 1.471 0.959; O 2.214 -0.339 3.259; O -0.465 -1.183 3.228; O 0.525 -1.533 -2.777; O -1.771 -1.286 -1.030; O -1.318 0.942 -2.792; O 1.604 1.055 -2.710; O 1.030 -1.316 0.817; O -1.044 0.716 1.125; C 0.973 3.416 2.270; C 2.494 -2.521 2.288; C -2.614 -0.266 2.653; C -1.573 -2.679 -2.961; C 0.171 1.862 -4.440; C 0.353 2.778 3.359; C 1.471 2.729 1.162; C 2.718 -1.490 3.229; C -1.716 -1.107 3.345; C 1.712 -2.349 1.155; C -2.218 0.567 1.613; C -0.280 -2.359 -3.379; C -2.226 -2.208 -1.805; C -1.082 1.531 -3.935; C 1.433 1.634 -3.837; C -0.197 3.656 4.504; C 1.949 3.562 -0.040; C 3.760 -1.783 4.334; C -2.318 -2.119 4.345; C 1.673 -3.487 0.124; C -3.263 1.496 0.977; C 1.540 -3.864 -4.147; C 0.862 -1.872 -5.530; C -0.631 -3.883 -5.409; C -4.615 -1.647 -1.439; C -3.424 -3.259 0.095; C -4.053 -3.960 -2.230; C -2.129 2.555 -6.041; C -3.292 2.673 -3.822; C -3.043 0.463 -5.006; C 2.712 1.730 -6.025; C 2.692 3.687 -4.434; C 3.950 1.590 -3.851; C 0.347 -3.006 -4.619; C -3.577 -2.786 -1.366; C -2.369 1.822 -4.717; C 2.698 2.145 -4.542; H 1.034 4.500 2.275; H 2.992 -3.476 2.438; H -3.664 -0.282 2.936; H -2.104 -3.414 -3.554; H 0.187 2.362 -5.403; H 2.032 -4.319 -5.021; H 1.206 -4.674 -3.479; H 2.275 -3.252 -3.607; H 0.036 -1.224 -5.866; H 1.345 -2.304 -6.420; H 1.594 -1.250 -4.997; H -1.509 -3.312 -5.751; H -0.979 -4.747 -4.822; H -0.121 -4.275 -6.301; H -4.757 -1.305 -2.477; H -4.304 -0.787 -0.831; H -5.586 -2.009 -1.064; H -3.117 -2.430 0.747; H -2.672 -4.059 0.176; H -4.387 -3.654 0.457; H -3.337 -4.797 -2.216; H -4.228 -3.662 -3.275; H -5.009 -4.333 -1.831; H -1.505 1.967 -6.733; H -1.655 3.537 -5.886; H -3.096 2.729 -6.537; H -3.516 2.156 -2.880; H -2.825 3.642 -3.583; H -4.238 2.870 -4.351; H -3.238 -0.082 -4.071; H -4.000 0.627 -5.526; H -2.407 -0.167 -5.650; H 1.883 2.171 -6.597; H 2.662 0.636 -6.135; H 3.651 2.074 -6.486; H 2.681 4.008 -3.382; H 1.817 4.125 -4.938; H 3.601 4.089 -4.909; H 3.972 0.490 -3.890; H 3.995 1.888 -2.795; H 4.847 1.972 -4.362"}}}, "run_times": ["r²SCAN single point on a molecule, to choose its spin, in VASP, 2 runs (108 atoms): 956 to 2,371 s each on 32 vCPUs (AMD EPYC).", "rev-vdW-DF2 relaxation of a crystal and its cell in VASP (216 atoms): 2,783 s on 32 vCPUs (AMD EPYC).", "single points on a crystal, up to r²SCAN+rVV10, in VASP (216 atoms): 2,539 s on 32 vCPUs (AMD EPYC).", "single points on a crystal, up to PBE0, in VASP (216 atoms): 18,768 s on 32 vCPUs (AMD EPYC).", "rev-vdW-DF2 single point on a molecule in its crystal's shape, in VASP (108 atoms): 9,227 s on 32 vCPUs (AMD EPYC).", "a search of a molecule's shapes, with the learned potential OrbMol-v2 (108 atoms): 787 s on 8 vCPUs (AMD EPYC).", "rev-vdW-DF2 relaxation of a molecule in VASP, 2 runs (108 atoms): 16,314 to 17,999 s each on 32 vCPUs (AMD EPYC, Intel Xeon).", "single points on a molecule, up to r²SCAN+rVV10, in VASP (108 atoms): 8,352 s on 32 vCPUs (AMD EPYC).", "single points on a molecule, up to PBE0, in VASP (108 atoms): 24,226 s on 32 vCPUs (AMD EPYC)."]}